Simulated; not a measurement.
{"material": "amorphous SiO₂/largely crystalline HfO₂ with an oxide layer of 50% Ge and 50% Mo", "family": "dipole layers between amorphous silica and largely crystalline hafnia", "design": {"dopant": "Mo", "codopant": "Ge", "share": 50}, "added_cations_1e14_per_cm2": {"Ge": 3.63, "Mo": 3.63}, "method": "Learned potentials made this structure. NEP89 quenched the two films, and PET-MAD relaxed them, and then, with every mass set to 25 u, melted the middle of the stack at 5000 K, held it at 3200 K for 4.5 ps, cooled it to 1400 K in 9 ps and then to 100 K, and relaxed it. r²SCAN at 500 eV (PAW, Γ point, dipole correction) then relaxed it for up to 12 steps, towards 0.12 eV/Å. Atoms tagged 0 stayed where the potentials put them, and those tagged 2 moved as one body. The undoped stacks' and crystalline oxides' values were calculated beforehand in the DFT code, with the same PAW files. A threshold shift is the vacuum step of a blank, which is the same stack with a layer of HfO₂, less this stack's.", "check_against_measurements": "This method missed its check: for six elements, differences between mean shifts were 0.32 V off, where 0.25 was allowed and predicting no change gives 0.44. That supports a large change's direction, and not its size. The other quantities are unchecked. No measured shift was compared for Ge. No measured shift was compared for Mo.", "limits": "There is no silicon channel, gate metal or fixed charge, and the layer was put at the interface by hand. The potentials have no explicit long-range electrostatics. PET-MAD's energies favour large dipoles more than r²SCAN's do, so it probably exaggerates differences between layers. The slab's free faces can set its gap. The melt's height is fixed by an assumed volume for each oxide, which the added thickness mostly repeats.", "note": "This is one small glass. Its step scatters from glass to glass by 0.6 to 1.2 V, depending on the layer, so only the mean of many is a prediction. A state's shares are as the DFT code divides it among the atoms, and another division would give other shares.", "zero_of_the_shifts": "The blank only adds HfO₂ to HfO₂, which should shift nothing, yet its vacuum step lies 0.26 ± 0.05 V from that of the stack with no layer, for an unknown cause. So the zero of these shifts is unsure by about that much, and those from the blank were mostly more negative than the measured ones.", "threshold_shift_of_all_cells_V": {"mean": -0.362, "standard_error": 0.067, "cells": 127, "mean_from_the_stack_with_no_layer": -0.097}, "r2SCAN": {"vacuum_step_hafnia_less_silica_eV": -0.754, "slab_gap_eV": 2.194, "highest_filled_state_shares": {"O": 0.95, "Si": 0.0, "Hf": 0.05, "Ge": 0.0, "Mo": 0.0}, "lowest_empty_state_shares": {"O": 0.4, "Si": 0.0, "Hf": 0.01, "Ge": 0.01, "Mo": 0.58}, "threshold_shift_V": -0.635, "largest_force_left_eV_per_angstrom": 3.69, "dopants": {"Ge": {"effective_coordination_number": 4.26, "oxygen_bond_angstrom": 1.788, "share_of_its_oxygens_on_Si": 0.24, "share_of_its_oxygens_on_Hf": 0.59}, "Mo": {"effective_coordination_number": 3.88, "oxygen_bond_angstrom": 1.791, "share_of_its_oxygens_on_Si": 0.12, "share_of_its_oxygens_on_Hf": 0.44}}, "Si_O_Si_bridges": 45, "oxygens_on_one_Si": 6, "O_O_bonds": 0}, "structure_from_the_learned_potentials": {"cell_angstrom": [10.5, 10.5, 30.0], "elements": "O O O Si O O Si Si O O O O O O Si O O Si Si O O O Si O O Si Si Si Si O O O Si Si O O O O O O O O O Si O Si O O O O O O Si Si Si O Si O Si O Si O O Si O Si Si O O O O O O O Hf O O O Hf O O O Hf O O O O Hf Hf Hf O Hf Hf Hf O Hf Hf O Hf O Hf Hf O O O Hf Hf O O O O O Hf O O O Hf O O O Hf Hf O Hf O Hf Hf O O O O O O O O O Hf O O O O O O O Ge O O Mo O O Ge O O O O O O O Ge O O Mo Mo O O O O Mo O O Ge O", "tags": "0010101110110011100001100000111101010111100011001100110001111111000011002121222112111212221121211121112122122111121222122221211111122211222212121111111111111111111111111111", "positions_angstrom": [[1.993, 1.491, 8.831], [4.124, 2.274, 7.434], [1.366, 10.418, 11.447], [9.264, 4.665, 5.91], [8.671, 8.692, 9.779], [5.684, 2.677, 5.403], [5.07, 10.306, 9.441], [3.782, 4.145, 11.072], [8.265, 0.577, 10.393], [8.797, 4.752, 7.464], [7.51, 8.03, 12.021], [0.781, 5.709, 9.648], [2.145, 7.383, 7.894], [10.11, 0.345, 8.586], [6.413, 5.407, 10.361], [10.074, 8.749, 12.41], [3.617, 3.458, 9.643], [0.971, 0.713, 7.824], [4.201, 2.12, 5.828], [4.209, 0.537, 5.466], [8.827, 8.846, 5.919], [5.053, 1.562, 14.345], [8.754, 10.19, 9.144], [0.707, 1.694, 6.541], [6.186, 9.282, 5.899], [2.077, 8.446, 6.662], [9.853, 7.606, 6.229], [4.667, 9.713, 6.287], [5.245, 0.207, 13.501], [2.43, 8.379, 11.982], [7.66, 5.016, 11.353], [6.526, 4.474, 9.048], [0.854, 7.152, 8.859], [8.607, 3.697, 11.17], [7.365, 2.613, 7.533], [4.917, 5.311, 10.966], [4.688, 10.034, 7.876], [3.662, 10.099, 10.186], [0.522, 6.308, 12.213], [0.743, 8.277, 9.997], [3.839, 0.007, 12.755], [10.065, 7.369, 7.856], [2.804, 2.816, 5.255], [7.881, 3.848, 8.451], [5.773, 1.214, 10.0], [6.978, 1.194, 11.137], [1.689, 9.894, 7.266], [1.978, 3.761, 7.532], [10.155, 4.005, 11.565], [6.743, 6.857, 9.795], [3.549, 8.567, 5.986], [7.71, 10.076, 7.923], [2.926, 9.916, 11.594], [0.809, 5.111, 11.168], [2.926, 2.761, 8.401], [8.186, 3.61, 5.237], [1.425, 3.113, 6.147], [6.074, 9.223, 10.085], [8.719, 8.171, 13.072], [8.28, 9.321, 14.15], [7.269, 8.218, 10.429], [7.645, 2.538, 11.803], [6.458, 0.352, 12.434], [0.898, 8.816, 11.505], [9.304, 6.249, 5.493], [7.235, 2.443, 5.911], [7.643, 9.903, 6.312], [7.726, 0.898, 5.62], [8.812, 3.299, 9.617], [2.3, 4.597, 11.52], [0.268, 4.088, 5.576], [0.856, 7.983, 5.678], [8.228, 4.942, 24.711], [9.351, 8.339, 21.159], [1.684, 3.189, 24.335], [1.406, 6.712, 18.971], [8.226, 1.443, 24.706], [0.212, 10.191, 22.95], [9.599, 8.44, 23.236], [4.032, 1.41, 21.068], [2.283, 2.264, 13.833], [0.21, 3.192, 22.948], [5.259, 8.495, 19.444], [7.525, 1.468, 15.267], [9.482, 5.15, 21.16], [2.935, 10.197, 22.752], [2.92, 5.285, 17.186], [1.685, 10.19, 24.337], [1.685, 6.689, 24.331], [6.935, 6.69, 24.339], [3.929, 10.114, 19.081], [2.865, 6.642, 20.536], [4.351, 8.442, 23.233], [2.58, 10.245, 20.571], [2.979, 8.442, 24.703], [5.126, 1.35, 19.256], [8.026, 9.905, 20.692], [4.129, 8.49, 21.147], [6.931, 3.19, 24.336], [4.154, 6.925, 19.093], [8.02, 3.491, 20.657], [0.01, 5.203, 19.291], [0.536, 1.441, 24.763], [8.13, 1.922, 18.003], [2.979, 4.94, 24.701], [9.598, 1.44, 23.236], [10.318, 1.336, 19.387], [5.788, 8.444, 24.763], [5.461, 3.189, 22.945], [5.569, 1.586, 17.21], [1.171, 10.331, 19.059], [5.912, 8.575, 17.396], [4.072, 3.827, 16.988], [2.937, 6.692, 22.747], [6.386, 10.327, 19.711], [5.463, 6.692, 22.949], [4.346, 1.44, 23.236], [0.538, 4.943, 24.761], [3.789, 2.94, 18.874], [8.186, 10.191, 22.752], [6.934, 10.19, 24.335], [9.597, 4.941, 23.236], [8.229, 8.44, 24.709], [2.915, 3.281, 20.668], [0.538, 8.438, 24.762], [1.706, 6.868, 16.794], [0.166, 8.491, 19.197], [10.47, 4.388, 14.412], [3.356, 8.068, 16.277], [0.134, 5.196, 17.176], [6.48, 2.491, 20.123], [8.185, 6.69, 22.753], [0.213, 6.69, 22.941], [5.786, 4.94, 24.76], [4.265, 4.066, 14.978], [9.225, 6.789, 19.237], [4.35, 4.94, 23.231], [5.785, 1.44, 24.762], [2.932, 3.186, 22.748], [2.977, 1.442, 24.711], [4.02, 4.944, 21.157], [8.183, 3.194, 22.751], [1.633, 8.444, 20.708], [5.465, 10.192, 22.943], [3.99, 2.846, 13.831], [1.447, 1.744, 20.545], [0.429, 8.27, 17.285], [5.069, 8.222, 15.874], [6.12, 4.042, 17.329], [2.818, 2.249, 16.424], [8.188, 6.66, 20.767], [8.982, 6.812, 13.898], [8.3, 3.849, 16.044], [7.134, 5.249, 20.443], [9.222, 10.069, 19.152], [5.616, 6.737, 15.324], [1.812, 10.433, 15.525], [0.182, 2.403, 16.491], [10.021, 4.007, 16.063], [6.988, 8.015, 20.477], [9.43, 10.367, 16.498], [1.554, 1.579, 15.384], [7.09, 2.589, 16.835], [9.132, 1.35, 21.034], [9.669, 3.335, 19.292], [1.236, 6.804, 14.888], [5.467, 9.478, 14.537], [8.908, 0.328, 14.984], [4.356, 3.092, 12.155], [10.262, 1.144, 14.204], [0.076, 6.069, 13.896], [1.601, 4.763, 20.43]]}, "structure_after_r2SCAN": {"cell_angstrom": [10.5, 10.5, 30.0], "elements": "O O O Si O O Si Si O O O O O O Si O O Si Si O O O Si O O Si Si Si Si O O O Si Si O O O O O O O O O Si O Si O O O O O O Si Si Si O Si O Si O Si O O Si O Si Si O O O O O O O Hf O O O Hf O O O Hf O O O O Hf Hf Hf O Hf Hf Hf O Hf Hf O Hf O Hf Hf O O O Hf Hf O O O O O Hf O O O Hf O O O Hf Hf O Hf O Hf Hf O O O O O O O O O Hf O O O O O O O Ge O O Mo O O Ge O O O O O O O Ge O O Mo Mo O O O O Mo O O Ge O", "tags": "0010101110110011100001100000111101010111100011001100110001111111000011002121222112111212221121211121112122122111121222122221211111122211222212121111111111111111111111111111", "positions_angstrom": [[1.993, 1.491, 8.831], [4.124, 2.274, 7.434], [1.406, 10.579, 11.353], [9.264, 4.665, 5.91], [8.658, 8.683, 9.778], [5.684, 2.677, 5.403], [5.122, 10.416, 9.413], [3.751, 4.12, 11.139], [8.277, 0.568, 10.411], [8.797, 4.752, 7.464], [7.531, 8.352, 12.127], [0.772, 5.784, 9.747], [2.145, 7.383, 7.894], [10.11, 0.345, 8.586], [6.402, 5.424, 10.399], [10.13, 8.904, 12.251], [3.567, 3.386, 9.722], [0.971, 0.713, 7.824], [4.201, 2.12, 5.828], [4.209, 0.537, 5.466], [8.827, 8.846, 5.919], [5.012, 1.629, 14.489], [8.755, 10.182, 9.149], [0.707, 1.694, 6.541], [6.186, 9.282, 5.899], [2.077, 8.446, 6.662], [9.853, 7.606, 6.229], [4.667, 9.713, 6.287], [5.188, 0.353, 13.509], [2.462, 8.524, 11.874], [7.639, 5.022, 11.383], [6.567, 4.585, 9.02], [0.854, 7.152, 8.859], [8.634, 3.747, 11.198], [7.365, 2.613, 7.533], [4.903, 5.256, 10.965], [4.688, 10.034, 7.876], [3.754, 10.322, 10.23], [0.558, 6.435, 12.313], [0.773, 8.382, 9.901], [3.744, 0.134, 12.846], [10.065, 7.369, 7.856], [2.804, 2.816, 5.255], [7.881, 3.848, 8.451], [5.868, 1.33, 9.897], [7.0, 1.265, 11.107], [1.689, 9.894, 7.266], [1.978, 3.761, 7.532], [10.152, 4.102, 11.646], [6.662, 6.947, 10.037], [3.549, 8.567, 5.986], [7.71, 10.076, 7.923], [2.95, 10.078, 11.584], [0.811, 5.214, 11.289], [2.926, 2.761, 8.401], [8.186, 3.61, 5.237], [1.425, 3.113, 6.147], [6.096, 9.328, 10.08], [8.794, 8.622, 13.103], [8.528, 10.033, 13.92], [7.265, 8.333, 10.534], [7.725, 2.549, 11.828], [6.316, 0.521, 12.372], [0.95, 8.983, 11.374], [9.304, 6.249, 5.493], [7.235, 2.443, 5.911], [7.643, 9.903, 6.312], [7.726, 0.898, 5.62], [8.814, 3.342, 9.64], [2.302, 4.672, 11.578], [0.268, 4.088, 5.576], [0.856, 7.983, 5.678], [8.218, 6.321, 24.711], [9.349, 9.729, 21.161], [1.674, 4.568, 24.335], [1.389, 7.976, 18.921], [8.216, 2.822, 24.706], [0.202, 11.569, 22.949], [9.588, 9.818, 23.236], [4.032, 2.767, 21.052], [2.395, 2.719, 14.232], [0.2, 4.57, 22.948], [5.264, 9.843, 19.477], [7.537, 2.192, 15.227], [9.499, 6.481, 21.183], [2.925, 11.576, 22.752], [2.888, 6.416, 16.99], [1.674, 11.569, 24.337], [1.674, 8.068, 24.33], [6.925, 8.069, 24.338], [3.944, 11.46, 19.096], [2.858, 7.98, 20.514], [4.34, 9.821, 23.233], [2.569, 11.61, 20.548], [2.968, 9.821, 24.703], [5.158, 2.675, 19.266], [8.081, 11.31, 20.674], [4.128, 9.834, 21.142], [6.921, 4.568, 24.335], [4.12, 8.284, 19.057], [8.004, 4.831, 20.67], [-0.027, 6.521, 19.364], [0.526, 2.82, 24.763], [8.13, 2.96, 18.009], [2.969, 6.318, 24.701], [9.588, 2.819, 23.236], [10.35, 2.704, 19.262], [5.777, 9.823, 24.763], [5.45, 4.568, 22.945], [5.544, 2.672, 17.189], [1.205, 11.66, 19.01], [5.884, 9.634, 17.403], [4.242, 5.103, 16.924], [2.927, 8.071, 22.747], [6.416, 11.639, 19.67], [5.453, 8.071, 22.949], [4.336, 2.818, 23.235], [0.527, 6.322, 24.761], [3.99, 4.393, 18.868], [8.176, 11.57, 22.752], [6.924, 11.569, 24.335], [9.586, 6.32, 23.236], [8.219, 9.819, 24.709], [2.982, 4.638, 20.645], [0.528, 9.816, 24.762], [1.587, 7.957, 16.756], [0.2, 9.818, 19.12], [10.887, 5.038, 14.802], [3.309, 9.1, 16.278], [0.058, 6.341, 17.244], [6.514, 3.747, 20.202], [8.175, 8.069, 22.753], [0.203, 8.069, 22.941], [5.776, 6.319, 24.76], [4.629, 4.416, 14.991], [9.238, 8.146, 19.261], [4.339, 6.319, 23.231], [5.774, 2.819, 24.762], [2.922, 4.565, 22.748], [2.967, 2.821, 24.711], [4.032, 6.324, 21.15], [8.172, 4.573, 22.751], [1.644, 9.776, 20.639], [5.455, 11.57, 22.942], [4.136, 3.079, 14.044], [1.496, 3.132, 20.419], [0.486, 9.536, 17.2], [5.029, 8.816, 16.086], [6.346, 5.06, 17.364], [2.793, 3.577, 16.688], [8.168, 8.045, 20.774], [9.052, 7.327, 14.054], [8.447, 4.625, 15.882], [7.145, 6.61, 20.474], [9.291, 11.406, 19.136], [5.246, 7.111, 16.102], [2.204, 11.488, 16.43], [0.243, 3.382, 17.187], [10.097, 4.881, 16.393], [6.986, 9.388, 20.492], [8.526, 10.633, 16.712], [1.652, 2.473, 15.917], [7.114, 3.548, 16.779], [9.172, 2.713, 21.002], [9.556, 4.695, 19.262], [1.193, 7.744, 14.822], [5.579, 9.542, 14.423], [8.782, 0.911, 15.173], [4.314, 3.145, 12.306], [10.41, 1.73, 15.08], [0.186, 6.622, 14.014], [1.624, 6.076, 20.415]]}, "run_times": ["melt and quench of 2 cells with the learned potential PET-MAD, 64 runs (172 atoms): 2,213 to 8,244 s each on 4 vCPUs (AMD EPYC, Intel Xeon).", "r²SCAN relaxation, 128 runs (172 atoms): 115 to 1,035 s each on 16 vCPUs (AMD EPYC, Intel Xeon).", "HSE06 single point, 4 runs (172 atoms): 483 to 725 s each on 16 vCPUs (AMD EPYC, Intel Xeon)."]}